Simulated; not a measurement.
{"material": "amorphous SiO₂/largely crystalline HfO₂ with an oxide layer of 75% Lu and 25% Pm", "family": "dipole layers between amorphous silica and largely crystalline hafnia", "design": {"dopant": "Pm", "codopant": "Lu", "share": 75}, "added_cations_1e14_per_cm2": {"Lu": 5.44, "Pm": 1.81}, "method": "Learned potentials made this structure. NEP89 quenched the two films, and PET-MAD relaxed them, and then, with every mass set to 25 u, melted the middle of the stack at 5000 K, held it at 3200 K for 4.5 ps, cooled it to 1400 K in 9 ps and then to 100 K, and relaxed it. r²SCAN in our DFT code at 500 eV (PAW, Γ point, dipole correction) then relaxed it for up to 12 steps, towards 0.12 eV/Å. Atoms tagged 0 stayed where the potentials put them, and those tagged 2 moved as one body. The undoped stacks' and crystalline oxides' values were calculated beforehand in our DFT code, with the same PAW files. A threshold shift is the vacuum step of a blank, which is the same stack with a layer of HfO₂, less this stack's. The learned potential is poor for open 4f shells, so it melted La in place of Pm, and only the DFT relaxation tells the two apart. There Pm is trivalent, with its 4f electrons held in the core, so their levels are left out of the gap.", "check_against_measurements": "This method missed its check: for six elements, differences between mean shifts were 0.32 V off, where 0.25 was allowed and predicting no change gives 0.44. That supports a large change's direction, and not its size. The other quantities are unchecked. No measured shift was compared for Lu. No measured shift was compared for Pm.", "limits": "There is no silicon channel, gate metal or fixed charge, and the layer was put at the interface by hand. The potentials have no explicit long-range electrostatics. PET-MAD's energies favour large dipoles more than r²SCAN's do, so it probably exaggerates differences between layers. The slab's free faces can set its gap. The melt's height is fixed by an assumed volume for each oxide, which the added thickness mostly repeats.", "note": "This is one small glass. Its step scatters from glass to glass by 0.6 to 1.2 V, depending on the layer, so only the mean of many is a prediction. A state's shares are as our DFT code divides it among the atoms, and another division would give other shares.", "caution": "Some of these results are doubtful; see the notes after them.", "zero_of_the_shifts": "The blank only adds HfO₂ to HfO₂, which should shift nothing, yet its vacuum step lies 0.26 ± 0.05 V from that of the stack with no layer, for an unknown cause. So the zero of these shifts is unsure by about that much, and those from the blank were mostly more negative than the measured ones.", "threshold_shift_of_all_cells_V": {"mean": -0.288, "standard_error": 0.068, "cells": 128, "mean_from_the_stack_with_no_layer": -0.024}, "r2SCAN": {"vacuum_step_hafnia_less_silica_eV": -0.202, "slab_gap_eV": 3.849, "highest_filled_state_shares": {"O": 0.89, "Si": 0.0, "Hf": 0.02, "Lu": 0.07, "Pm": 0.01}, "lowest_empty_state_shares": {"O": 0.62, "Si": 0.31, "Hf": 0.02, "Lu": 0.03, "Pm": 0.02}, "threshold_shift_V": -1.726, "largest_force_left_eV_per_angstrom": 0.06, "dopants": {"Lu": {"effective_coordination_number": 5.73, "oxygen_bond_angstrom": 2.24, "share_of_its_oxygens_on_Si": 0.38, "share_of_its_oxygens_on_Hf": 0.69}, "Pm": {"effective_coordination_number": 4.45, "oxygen_bond_angstrom": 2.314, "share_of_its_oxygens_on_Si": 0.33, "share_of_its_oxygens_on_Hf": 0.67}}, "Si_O_Si_bridges": 41, "oxygens_on_one_Si": 13, "O_O_bonds": 0}, "structure_from_the_learned_potentials": {"cell_angstrom": [10.5, 10.5, 29.0], "elements": "O O O O Si O O Si Si Si O O Si O O O O Si Si O O O O O Si Si O Si O O O O O Si Si Si O Si Si Si Si O O O O O O Si O O O O O O O O O O Si Si Si O O Si O O Si O O O Si O O O O O Hf O O Hf O O O O Hf O O O O O O O Hf O Hf O Hf O O Hf O O Hf Hf Hf Hf O Hf Hf O O Hf O O Hf O O O O O O Hf Hf O Hf O O O O O Hf Hf Hf O O Hf O Hf O O Hf O O O O O Lu O Pm O Lu O O Pm O O Lu O Lu O O Lu Lu O", "tags": "10110100000110001001000101100101011111111000110110010101111011101001000121111222212212211111221112221112111221121212212121112112121222221221122211111111111111111111", "positions_angstrom": [[2.267, 7.196, 10.13], [8.428, 9.501, 7.311], [1.261, 2.47, 9.499], [9.767, 5.316, 12.818], [6.46, 1.243, 5.834], [8.798, 7.916, 11.986], [7.334, 5.438, 5.551], [0.918, 10.482, 6.348], [5.293, 10.36, 8.079], [8.407, 6.592, 6.01], [3.147, 2.494, 5.917], [7.447, 2.992, 14.545], [7.702, 7.565, 10.976], [2.041, 4.934, 5.888], [6.105, 4.55, 7.801], [6.341, 0.931, 7.427], [5.285, 0.088, 9.674], [0.314, 2.493, 8.161], [7.405, 8.448, 8.006], [0.387, 9.814, 12.96], [0.814, 1.424, 7.071], [8.409, 8.034, 5.179], [5.873, 8.886, 7.618], [4.739, 5.263, 9.973], [0.693, 5.272, 6.755], [5.808, 1.459, 10.449], [5.403, 1.478, 11.982], [3.574, 0.929, 5.962], [9.287, 2.164, 8.554], [5.228, 2.726, 9.583], [3.861, 0.274, 7.438], [1.33, 9.837, 10.231], [2.281, 0.068, 5.45], [0.27, 9.434, 9.081], [2.682, 7.361, 11.692], [0.539, 5.193, 11.888], [1.239, 3.721, 11.888], [0.877, 6.698, 9.448], [8.968, 1.314, 9.902], [5.417, 6.385, 16.141], [1.527, 10.077, 11.833], [7.872, 6.982, 7.502], [10.147, 10.115, 5.4], [5.003, 0.852, 5.164], [0.975, 0.083, 15.823], [10.306, 7.906, 9.363], [0.218, 3.897, 7.42], [5.196, 5.652, 11.482], [3.385, 0.882, 15.859], [9.927, 5.966, 5.984], [1.153, 6.205, 7.983], [6.632, 6.466, 11.286], [7.592, 0.254, 5.174], [2.639, 8.907, 12.209], [3.555, 4.084, 7.928], [7.442, 1.402, 10.32], [4.139, 6.79, 11.986], [5.332, 4.459, 12.494], [0.972, 2.314, 11.107], [6.264, 4.364, 6.169], [0.765, 6.073, 16.101], [9.49, 10.336, 9.49], [0.209, 5.525, 10.334], [4.898, 4.13, 8.842], [9.893, 1.859, 11.158], [6.743, 2.852, 5.72], [3.355, 4.049, 6.302], [1.89, 1.185, 11.862], [0.94, 9.397, 7.552], [4.732, 4.597, 5.614], [8.635, 9.6, 5.701], [7.461, 8.382, 9.642], [4.529, 9.51, 22.02], [3.047, 2.627, 17.961], [8.395, 7.788, 20.218], [5.89, 0.851, 19.72], [7.454, 2.302, 16.456], [7.298, 0.764, 23.78], [2.0, 9.509, 21.814], [0.758, 2.511, 23.402], [7.298, 7.766, 23.792], [5.88, 2.709, 17.776], [7.298, 4.259, 23.786], [4.855, 4.265, 23.829], [9.682, 7.76, 18.644], [4.854, 7.759, 23.831], [4.533, 2.513, 22.015], [5.854, 7.763, 19.954], [0.643, 7.659, 19.983], [0.313, 9.449, 18.222], [3.108, 4.24, 20.152], [0.39, 2.343, 17.943], [6.003, 2.511, 23.409], [9.776, 9.51, 22.023], [10.026, 0.368, 14.668], [0.613, 0.8, 19.919], [6.83, 2.606, 19.767], [4.856, 0.763, 23.831], [7.249, 6.019, 21.831], [6.002, 9.51, 23.412], [1.429, 7.448, 15.465], [3.164, 6.151, 18.235], [9.659, 0.652, 18.484], [0.753, 6.011, 23.405], [1.861, 2.491, 19.639], [1.801, 9.584, 19.715], [8.348, 2.392, 18.452], [3.415, 7.761, 22.3], [5.997, 6.012, 23.412], [4.825, 4.894, 15.926], [5.837, 4.384, 19.769], [8.662, 7.763, 22.313], [1.282, 4.55, 15.848], [7.248, 9.512, 21.827], [4.389, 7.837, 18.487], [4.532, 6.013, 22.012], [10.11, 4.265, 23.833], [3.017, 9.405, 18.022], [2.051, 7.764, 23.778], [8.451, 0.55, 20.156], [9.778, 6.014, 22.019], [9.512, 4.211, 18.426], [6.932, 9.574, 19.712], [3.101, 0.767, 20.084], [3.418, 4.262, 22.297], [0.645, 4.301, 19.636], [5.657, 9.442, 18.022], [2.005, 2.514, 21.814], [3.155, 7.865, 20.169], [2.051, 4.258, 23.771], [1.843, 5.971, 19.698], [3.42, 0.761, 22.297], [8.666, 4.263, 22.312], [10.111, 0.762, 23.832], [9.78, 2.515, 22.019], [0.756, 9.509, 23.404], [6.666, 6.948, 15.329], [8.668, 0.762, 22.309], [2.051, 0.759, 23.768], [8.964, 9.112, 14.69], [7.003, 6.063, 19.709], [2.002, 6.018, 21.818], [10.109, 7.759, 23.836], [7.253, 2.517, 21.825], [9.81, 6.164, 15.323], [5.786, 6.311, 17.838], [1.655, 2.313, 16.163], [8.364, 4.269, 20.162], [5.28, 2.683, 13.873], [8.5, 6.053, 18.341], [9.381, 4.101, 14.584], [8.294, 9.314, 18.142], [1.494, 6.467, 12.453], [7.057, 9.164, 16.009], [8.808, 3.919, 16.577], [8.856, 0.821, 16.374], [2.636, 9.24, 15.958], [0.046, 2.304, 14.515], [4.396, 4.369, 18.106], [4.374, 7.72, 16.265], [6.122, 0.858, 15.896], [10.071, 7.586, 13.753], [4.564, 0.887, 17.718], [0.462, 6.229, 17.748]]}, "structure_after_r2SCAN": {"cell_angstrom": [10.5, 10.5, 29.0], "elements": "O O O O Si O O Si Si Si O O Si O O O O Si Si O O O O O Si Si O Si O O O O O Si Si Si O Si Si Si Si O O O O O O Si O O O O O O O O O O Si Si Si O O Si O O Si O O O Si O O O O O Hf O O Hf O O O O Hf O O O O O O O Hf O Hf O Hf O O Hf O O Hf Hf Hf Hf O Hf Hf O O Hf O O Hf O O O O O O Hf Hf O Hf O O O O O Hf Hf Hf O O Hf O Hf O O Hf O O O O O Lu O Pm O Lu O O Pm O O Lu O Lu O O Lu Lu O", "tags": "10110100000110001001000101100101011111111000110110010101111011101001000121111222212212211111221112221112111221121212212121112112121222221221122211111111111111111111", "positions_angstrom": [[2.329, 7.251, 10.091], [8.428, 9.501, 7.311], [1.268, 2.47, 9.488], [9.798, 5.369, 12.682], [6.46, 1.243, 5.834], [8.806, 7.916, 11.876], [7.334, 5.438, 5.551], [0.918, 10.482, 6.348], [5.293, 10.36, 8.079], [8.407, 6.592, 6.01], [3.147, 2.494, 5.917], [7.293, 2.985, 14.327], [7.667, 7.511, 10.948], [2.041, 4.934, 5.888], [6.105, 4.55, 7.801], [6.341, 0.931, 7.427], [5.288, 0.089, 9.667], [0.314, 2.493, 8.161], [7.405, 8.448, 8.006], [0.383, 9.776, 12.831], [0.814, 1.424, 7.071], [8.409, 8.034, 5.179], [5.873, 8.886, 7.618], [4.726, 5.27, 9.957], [0.693, 5.272, 6.755], [5.799, 1.459, 10.45], [5.352, 1.455, 11.965], [3.574, 0.929, 5.962], [9.287, 2.164, 8.554], [5.243, 2.723, 9.562], [3.861, 0.274, 7.438], [1.393, 9.865, 10.174], [2.281, 0.068, 5.45], [0.284, 9.441, 9.082], [2.751, 7.384, 11.656], [0.626, 5.202, 11.845], [1.292, 3.717, 11.87], [0.936, 6.721, 9.443], [8.967, 1.316, 9.904], [5.31, 6.406, 15.813], [1.568, 10.078, 11.775], [7.872, 6.982, 7.502], [10.147, 10.115, 5.4], [5.003, 0.852, 5.164], [0.899, 0.119, 15.594], [10.346, 7.914, 9.381], [0.218, 3.897, 7.42], [5.188, 5.615, 11.481], [3.336, 1.006, 15.42], [9.927, 5.966, 5.984], [1.153, 6.205, 7.983], [6.673, 6.351, 11.281], [7.592, 0.254, 5.174], [2.691, 8.932, 12.189], [3.555, 4.084, 7.928], [7.442, 1.392, 10.329], [4.221, 6.851, 11.948], [5.198, 4.404, 12.464], [0.986, 2.318, 11.096], [6.264, 4.364, 6.169], [0.668, 6.054, 15.872], [9.503, 10.336, 9.499], [0.318, 5.507, 10.289], [4.898, 4.13, 8.842], [9.902, 1.876, 11.147], [6.743, 2.852, 5.72], [3.355, 4.049, 6.302], [1.911, 1.186, 11.834], [0.94, 9.397, 7.552], [4.732, 4.597, 5.614], [8.635, 9.6, 5.701], [7.422, 8.343, 9.627], [4.383, 9.482, 21.701], [2.94, 2.59, 17.64], [8.25, 7.771, 19.898], [5.783, 0.835, 19.366], [7.372, 2.269, 16.21], [7.152, 0.735, 23.461], [1.854, 9.48, 21.495], [0.612, 2.482, 23.083], [7.151, 7.738, 23.472], [5.767, 2.712, 17.448], [7.151, 4.23, 23.467], [4.708, 4.236, 23.509], [9.563, 7.72, 18.353], [4.708, 7.73, 23.512], [4.387, 2.484, 21.696], [5.711, 7.744, 19.632], [0.507, 7.629, 19.695], [0.191, 9.415, 17.94], [2.986, 4.211, 19.818], [0.276, 2.335, 17.654], [5.857, 2.482, 23.09], [9.63, 9.481, 21.704], [9.926, 0.365, 14.456], [0.496, 0.784, 19.624], [6.678, 2.61, 19.472], [4.71, 0.734, 23.512], [7.103, 5.99, 21.512], [5.855, 9.482, 23.093], [1.308, 7.452, 15.234], [3.05, 6.138, 17.922], [9.556, 0.62, 18.204], [0.606, 5.982, 23.086], [1.748, 2.465, 19.33], [1.684, 9.563, 19.394], [8.226, 2.348, 18.2], [3.268, 7.732, 21.981], [5.851, 5.983, 23.093], [4.733, 4.902, 15.596], [5.696, 4.39, 19.445], [8.516, 7.734, 21.994], [1.207, 4.557, 15.554], [7.101, 9.484, 21.508], [4.257, 7.832, 18.157], [4.386, 5.984, 21.693], [9.964, 4.236, 23.514], [2.906, 9.434, 17.659], [1.905, 7.735, 23.459], [8.341, 0.464, 19.841], [9.632, 5.986, 21.7], [9.396, 4.157, 18.18], [6.81, 9.54, 19.389], [2.98, 0.739, 19.766], [3.272, 4.233, 21.978], [0.518, 4.271, 19.374], [5.548, 9.417, 17.682], [1.858, 2.485, 21.495], [3.023, 7.863, 19.828], [1.905, 4.229, 23.452], [1.718, 5.949, 19.383], [3.273, 0.732, 21.978], [8.519, 4.234, 21.992], [9.965, 0.734, 23.512], [9.634, 2.486, 21.7], [0.61, 9.48, 23.085], [6.544, 7.037, 15.023], [8.522, 0.733, 21.99], [1.905, 0.73, 23.449], [8.86, 9.127, 14.487], [6.872, 6.056, 19.394], [1.855, 5.989, 21.499], [9.962, 7.73, 23.516], [7.107, 2.488, 21.506], [9.68, 6.158, 15.175], [5.673, 6.324, 17.502], [1.56, 2.335, 15.862], [8.209, 4.231, 19.867], [5.126, 2.616, 13.835], [8.402, 6.002, 18.063], [9.206, 4.102, 14.339], [8.165, 9.249, 17.802], [1.588, 6.456, 12.398], [6.974, 9.18, 15.769], [8.711, 3.869, 16.328], [8.758, 0.788, 16.131], [2.561, 9.252, 15.589], [-0.115, 2.307, 14.262], [4.274, 4.356, 17.786], [4.224, 7.709, 15.93], [6.036, 0.822, 15.604], [10.018, 7.592, 13.64], [4.473, 0.874, 17.374], [0.391, 6.185, 17.51]]}, "notes_on_the_results": {"known_limit": "Where our DFT code holds a lanthanide's 4f shell in the core, it uses pslibrary's PAW files with an added f projector. That projector was set by agreement with VASP, so a repeat in VASP isn't wholly independent. "}, "run_times": ["melt and quench of 2 cells with the learned potential PET-MAD, 64 runs (164 atoms): 2,552 to 5,030 s each on 4 vCPUs (AMD EPYC, Intel Xeon).", "r²SCAN relaxation in our DFT code, 128 runs (164 atoms): 147 to 1,136 s each on 16 vCPUs (AMD EPYC, Intel Xeon).", "HSE06 single point in our DFT code, 4 runs (164 atoms): 464 to 1,301 s each on 16 vCPUs (AMD EPYC, Intel Xeon)."]}